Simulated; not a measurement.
{"property": "how strain changes a point defect's energies", "host": "fcc Rh", "formula": "Rh", "defect": "Mn on a site of Rh", "symbol": "Mn_Rh", "method": "Plane-wave PAW DFT, in a supercell of 108 sites with 6×6×6 k-points, Methfessel–Paxton smearing of 0.2 eV and the defect's own symmetry, at 0 K and without vibrations, dispersion or spin–orbit coupling. It started on that site and was rattled and relaxed, and no other site was searched. PBEsol relaxed the atoms to 0.005 eV/Å without strain, and to 0.01 at each strain of the series. r²SCAN and RPBE each moved the atoms again, without strain. Each method has its own lattice and elastic constants, and its cutoff's middle is 390 eV in PBEsol, 570 eV in r²SCAN and 390 eV in RPBE. Each relaxed cell was searched for lower electronic states of that symmetry. A strained one starts from the unstrained structure and magnetic order, so another form may come lower under strain. Dipoles come from the stress less the perfect supercell's, averaged over the defect's own symmetry.", "known_error": "On about 4×4×4 k-points the main method (PBEsol, or RPBE in Fe, Co and Ni) missed 63 measured volumes of solutes and vacancies in elemental metals by just over 25% of their mean size on average, with every clear sign right, which narrowly fails a mark that was set beforehand. It was worst in iron and for both vacancies that were checked, whose contractions came out about twice the measured ones. No compound was checked. The series' departures from straight lines depend on the k-mesh, and are unsure.", "definitions": "Strain and stress are positive in tension. The conventional cell's a lies along x and its b in the plane of x and y, and tensors are listed as xx, yy, zz, yz, xz and xy. The elastic dipole is minus the formation energy's slope in the strain, with the atoms' chemical potentials fixed. The relaxation volume is that energy's slope in the pressure, where 1 Å³ is 6.24 meV/GPa. It's the crystal's change of volume at a fixed number of sites. An atom's listed neighbours are only its nearest, and may leave out bonds that are over about a tenth longer. Under biaxial strain the crystal is a film on the named plane with a free face, and under uniaxial stress a bar along the named direction with free sides, both by linear elasticity.", "notes": [], "host_crystal": {"space_group": "Fm-3m", "a_b_c_Å": {"PBEsol": [3.78, 3.78, 3.78], "r²SCAN": [3.8, 3.8, 3.8], "RPBE": [3.853, 3.853, 3.853]}, "volume_per_atom_Å3": {"PBEsol": 13.5, "r²SCAN": 13.72, "RPBE": 14.3}, "bulk_modulus_GPa": {"PBEsol": 296, "r²SCAN": 282, "RPBE": 239}, "elastic_constants_in_PBEsol_GPa": {"C11": 473, "C12": 208, "C44": 214}}, "structure_in_PBEsol": {"point_group_within_0.04_Å": "m-3m", "in_words": "One Mn has 12 Rh at 2.65 Å, and lies on a site of Rh, which in the perfect crystal has 12 neighbours at a mean 2.67 Å. The largest moments, in μB, are 2.66 on Mn.", "nearest_atoms_Å": ["Mn 0.00 0.00 0.00", "Rh 1.88 1.88 0.00", "Rh 1.88 0.00 1.88", "Rh 1.88 0.00 -1.88", "Rh -1.88 1.88 0.00", "Rh -1.88 -1.88 0.00", "Rh 0.00 -1.88 -1.88", "Rh -1.88 0.00 1.88", "Rh 0.00 1.88 1.88", "Rh 0.00 -1.88 1.88", "Rh 1.88 -1.88 0.00", "Rh -1.88 0.00 -1.88", "Rh 0.00 1.88 -1.88"]}, "change_in_the_cell's_moment_μB": {"PBEsol": 1.8, "r²SCAN": 2.0, "RPBE": 2.1}, "guest's_moment_μB": {"PBEsol": 2.7, "r²SCAN": 3.6, "RPBE": 3.2}, "Bader_charges_and_volumes_in_PBEsol": "Mn +0.73 e and 9.9 Å³", "elastic_dipole_eV": {"PBEsol": [-2.6, -2.6, -2.6, 0.0, 0.0, 0.0], "r²SCAN": [0.1, 0.1, 0.1, 0.0, 0.0, 0.0], "RPBE": [-1.0, -1.0, -1.0, 0.0, 0.0, 0.0]}, "relaxation_volume_Å3": {"PBEsol": -1.4, "r²SCAN": 0.0, "RPBE": -0.7}, "slopes_of_the_formation_energy": {"meV_per_%_of_biaxial_strain": {"(1 1 1)": {"PBEsol": 39, "r²SCAN": -1, "RPBE": 15}}, "meV_per_%_of_strain_under_uniaxial_stress": {"[1 0 0]": {"PBEsol": 10, "r²SCAN": 0, "RPBE": 4}}}, "agreement_of_the_methods": "Each of the defect's volumes and slopes has 3 methods. Of the 3 that aren't close to zero, they differ on the sign of 3 (the volume of the defect, the biaxial slope for the defect on (1 1 1) and the uniaxial slope for the defect on [1 0 0]), and their range is a median 103% of the largest size.", "series_in_PBEsol": {"hydrostatic_pressure": {"volume_change_%": [-1.5, 0.0, 1.5], "pressure_GPa": [4.63, 0.0, -4.26], "defect": {"change_in_formation_energy_meV": [-43, 0, 36], "mean_distance_from_Mn_to_its_12_nearest_Rh_Å": [2.638, 2.653, 2.667]}}, "biaxial_strain_on_(1 1 1)": {"strain_%": [-2.0, -1.0, 0.0, 1.0, 2.0], "stress_GPa": [-14.8, -6.96, 0.0, 6.14, 11.53], "volume_change_per_unit_strain": 1.47, "defect": {"change_in_formation_energy_meV": [-104, -45, 0, 32, 52], "mean_distance_from_Mn_to_its_12_nearest_Rh_Å": [2.624, 2.638, 2.653, 2.667, 2.682]}}, "uniaxial_stress_along_[1 0 0]": {"strain_%": [-1.0, 0.0, 1.0], "stress_GPa": [-3.49, 0.0, 3.43], "volume_change_per_unit_strain": 0.39, "defect": {"change_in_formation_energy_meV": [-12, 0, 8], "mean_distance_from_Mn_to_its_12_nearest_Rh_Å": [2.649, 2.653, 2.656]}}}, "run_times": ["PBEsol relaxation, in the DFT code (108 atoms): 44 s on 32 vCPUs (AMD EPYC).", "PBEsol relaxation and search for lower states of the perfect supercell, in the DFT code (108 atoms): 90 s on 32 vCPUs (AMD EPYC).", "PBEsol relaxation and search for lower states, in the DFT code (108 atoms): 125 s on 32 vCPUs (AMD EPYC).", "PBEsol relaxations and searches for lower states under strain of the perfect supercell, in the DFT code, 3 runs (108 atoms): 235 to 547 s each on 32 vCPUs (AMD EPYC).", "PBEsol relaxations and searches for lower states under strain, in the DFT code, 3 runs (108 atoms): 311 to 940 s each on 32 vCPUs (AMD EPYC).", "r²SCAN relaxation and search for lower states of the perfect supercell, in the DFT code (108 atoms): 210 s on 32 vCPUs (AMD EPYC).", "r²SCAN relaxation and search for lower states, in the DFT code (108 atoms): 257 s on 32 vCPUs (AMD EPYC).", "RPBE relaxation and search for lower states of the perfect supercell, in the DFT code (108 atoms): 82 s on 32 vCPUs (AMD EPYC).", "RPBE relaxation and search for lower states, in the DFT code (108 atoms): 148 s on 32 vCPUs (AMD EPYC)."]}